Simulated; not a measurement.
{"what": "the Mo 3d, Hf 4f and O 1s XPS lines at a defect", "defect": "H in place of O", "place": "1.8 Å from the electrode's outer plane at interface 1", "stack": "monoclinic HfO₂(010) between Mo(110) electrodes", "series": ["XPS lines: Impurities in place of O at interface 1, in a stack of monoclinic HfO₂(010) between Mo(110) electrodes, by the element", "XPS lines: H in place of O at the interface, for monoclinic HfO₂ between electrodes, by the electrode"], "model": "The clean cell has 243 atoms and an area of 107 Å², with sides of 10.6 and 10.2 Å. It repeats the electrode and the oxide with no vacuum, so it's a shorted capacitor with two interfaces, whose outer planes of metal are 21.0 Å apart. The electrode is 5 atomic planes of bcc Mo(110). It's strained by +2.5% and −1.0% in the plane, to fit the oxide, which has r²SCAN's lattice. The oxide has its exact formula, with no further oxygen for the electrode. From interface 1 to 2, its planes of 8 cations have 8, 16, 16, 16, 16, 16, 16 and 8 O atoms before, between and after them. The learned potential PET-MAD annealed its faces from 2200 K, with springs that kept the electrode whole and the layers from mixing. r²SCAN took the lowest of 3 such stacks, tried 14 local disturbances on it (none of the last round lowered it by over 0.06 eV), and relaxed its atoms and period. It is one model, and a real interface has many structures.", "method": "XPS binding energies by ΔSCF in VASP 6.6.1, with plane waves to 420 eV and PAW potentials, in the meta-GGA r²SCAN, the meta-GGA LAK and the GGA PBEsol, each self-consistent. A binding energy is the total energy with one core electron taken from one atom, less the ground state's, with the atoms held. The valence electrons relax about the hole. The hole is spherical and has no spin, and the other core electrons are frozen, so there are no multiplets, spin–orbit splittings, satellites or widths. The structures were relaxed beforehand in our DFT code's r²SCAN. The runs have the one k-point (¼, ¼, 0), 0.2 eV of Gaussian smearing and no spin. The electron goes to the Fermi level, so the cell stays neutral. The hole's periodic images are removed by this study's own model of a Gaussian charge between grounded plates, with the oxide's calculated optical permittivity. The metal's electrons screen the hole, partly on its own atom, whose gain is counted in the bands within about 1 eV of the Fermi level. Holes are made only in the metal and within about 5.5 Å of it, since in so small a cell a further one and its images can pull the oxide's conduction band down to the Fermi level. The defect has the lowest form that a search found near its site, from starts that were built by rule or proposed by learned potentials. It's named as it was built, and its bonds show what it became. Only a few of the added and near atoms have a hole. Most near ones were picked for a bond to an added atom or for the largest change of their potential in our DFT code, so they aren't typical. The Fermi level sets its charge. Its own images are removed by that model too, with the static permittivity and a charge that is fitted to the far atoms' levels. The PAW files are H, Hf_sv_GW, Mo_sv and O. Where mixing didn't settle, a run went on by direct minimisation, and any error from FEXCP is that first try's.", "known_errors": "Against measurements, this study's HSE06 values (r²SCAN's at metals) were off on average by 0.32 eV (28.4%) in 55 shifts of atoms at interfaces or defects (with the right sign in 50 of the 51 of 0.3 eV or more), 0.33 eV (12.1%) in 16 shifts between layers (with the right sign in 16 of the 16 of 0.3 eV or more) and 0.42 eV (42% of a typical shift of 1 eV) in 38 lines counted from another element's or from a metal's Fermi level. Our marks are 25% with nine right signs in ten for each of the first two groups, and 0.5 eV for the third. By those, the first misses. Without GeO₂'s values, whose miss led us to change Ge's PAW file, the first group was 0.29 eV (26.6%) off, and the first misses. 49 more measured values have no calculated one. A measured peak's assignment to a bonding is itself often inferred, and some were measured on another shell, as Ga's and Ge's 3d. Of the shifts in the first two groups, O's 12 were 0.50 eV (32.1%) off. As a test of the frozen core, HSE06's shifts between gas molecules were set against all-electron ΔSCF in PySCF: Mo 3d was, in one shift, 0.33 eV (7%) too large; Hf 4f was, on average over 3 shifts, 0.29 eV (21%) too large; O 1s was, on average over 15 shifts, 0.02 eV (1%) off. The oxide's binding energies include this model's interface dipole, and are probably too high: against 18 measurements, such stacks' barriers for electrons in our DFT code's HSE06 were 0.8 eV off on average (25%) with oxidised interfaces and 1.3 eV (42%) with stoichiometric ones, mostly too low. In r²SCAN, in two stacks on Ru, a 4 × 4 mesh of k-points lowered the metal's line by 0.12 to 0.13 eV, which can be most of a metal atom's shift, and six of the oxide's by up to 0.06 eV (6% of a shift of 1 eV). In four stacks, twice the area moved eight of the oxide's lines by −0.07 to +0.12 eV. It raised most those whose hole draws part of an electron into the oxide, as happens where the barrier is low. ", "notes": ["With the defect, H244 lies 2.7 Å from the site of O79, on which it was put.", "No value is given where the hole and its periodic images pull an empty level of the oxide down to the Fermi level, and so draw electrons from the metal, which sudden photoemission need not do. That is so in r²SCAN, LAK and PBEsol for Hf108 in the clean stack.", "A hole within 3.5 Å of the metal can take much of an electron from it. Its value is then that of this well-screened state, which lies up to about 1 eV under the poorly screened one, may hold only part of the line's intensity, and doesn't count in a mean line. That is so in r²SCAN, LAK and PBEsol for Hf91 in the clean stack and Hf91 with the defect."], "conventions": "A shift is positive where the binding energy is higher, and counts from a layer's mean line in the clean stack: Mo 3d from that of the electrode and Hf 4f and O 1s from that of the monoclinic HfO₂(010). A mean line is that of the layer's regular inner atoms, with their mean initial state and the mean screening of up to three of them. In the oxide they are those 3 to 5.5 Å from the metal, which screens them more than it would a thick film, and so unevenly that this zero is uncertain by a few tenths of an eV. A shift's initial-state part is that of the core's Kohn–Sham level in the ground state, and its final-state part is the rest, which comes from how the hole is screened. Each binding energy is calculated as a difference from the same line in a gas, and put on an absolute scale by the measured Mo 3d₅/₂ at 233.9 eV in Mo(C₅H₅)₂H₂ (as given in Wiebelhaus, Inorg. Chem.) and O 1s at 539.9 eV in H₂O (as given in Huang, J. Chem. Theory Comput., 20, 7990, 2024). A shift uses no measured value. Bader charges are our DFT code's, in r²SCAN, without the hole. Atoms keep their numbers in the clean stack. A depth counts from the plane that divides two layers, which an interface's own atoms can lie on either side of. Added atoms follow the last. A change is an atom's binding energy with the defect, less its own in the clean stack. Places in Å count from the defect's centre, with z across the layers.", "mean_lines_of_the_clean_stack": [{"line": "Mo 3d", "layer": "electrode", "inner_atoms": 15, "of_which_a_hole_counts_in_the_mean": 1, "shift_eV": "the zero", "Mo 3d₅/₂ binding energy from the Fermi level, eV": {"r²SCAN": 228.13, "LAK": 228.18, "PBEsol": 228.18}, "standard_deviation_of_their_initial_state_shifts_in_PBEsol_eV": 0.02}, {"line": "Hf 4f", "layer": "monoclinic HfO₂(010)", "inner_atoms": 10, "of_which_a_hole_counts_in_the_mean": 0, "shift_eV": "the zero", "standard_deviation_of_their_initial_state_shifts_in_PBEsol_eV": 0.03}, {"line": "O 1s", "layer": "monoclinic HfO₂(010)", "inner_atoms": 32, "of_which_a_hole_counts_in_the_mean": 3, "shift_eV": "the zero", "O 1s binding energy from the Fermi level, eV": {"r²SCAN": 531.12, "LAK": 531.06, "PBEsol": 531.22}, "standard_deviation_of_their_initial_state_shifts_in_PBEsol_eV": 0.32, "part of the line that is screening by the other layers, in the continuum model, eV": -0.31}], "the_same_atoms_in_the_clean_stack": [{"atom": "Mo65", "place": "in the electrode's outer plane at interface 1", "bonds_angstrom": {"Mo62": 2.623, "Mo69": 2.664, "Mo64": 2.676, "Mo66": 2.693, "Mo53": 2.706, "Mo49": 2.765, "Mo70": 3.116, "Hf90": 3.126, "Mo50": 3.139, "Mo52": 3.152, "Mo61": 3.217, "Hf84": 3.412}, "bader_charge": -0.36, "Mo 3d shift, eV": {"r²SCAN": -0.32, "LAK": -0.31, "PBEsol": -0.3}, "parts_of_PBEsol's_shift_eV": {"initial_state": -0.23, "final_state": -0.07}, "Mo 3d₅/₂ binding energy from the Fermi level, eV": {"r²SCAN": 227.81, "LAK": 227.87, "PBEsol": 227.88}}, {"atom": "Mo62", "place": "in the electrode's outer plane at interface 1", "bonds_angstrom": {"O79": 2.177, "O83": 2.19, "Mo65": 2.623, "Mo50": 2.656, "Mo63": 2.659, "Mo47": 2.891, "Mo74": 3.102, "Mo66": 3.144, "Mo49": 3.151, "Mo59": 3.188}, "bader_charge": 0.42, "Mo 3d shift, eV": {"r²SCAN": 0.13, "LAK": 0.1, "PBEsol": 0.14}, "parts_of_PBEsol's_shift_eV": {"initial_state": 0.34, "final_state": -0.2}, "Mo 3d₅/₂ binding energy from the Fermi level, eV": {"r²SCAN": 228.26, "LAK": 228.28, "PBEsol": 228.33}}, {"atom": "Hf91", "place": "2.9 Å into the monoclinic HfO₂(010) from the electrode's outer plane at interface 1", "bonds_angstrom": {"O107": 2.065, "O78": 2.095, "O97": 2.153, "O79": 2.154, "O95": 2.177, "O83": 2.186, "O101": 2.231}, "bader_charge": 2.69, "Hf 4f binding energy from the Fermi level, less that of gaseous HfF₄ from the vacuum, eV": {"r²SCAN": -8.54, "LAK": -8.38, "PBEsol": -8.56}, "its_gain_of_electrons_with_the_hole_in_r²SCAN": 0.49}, {"atom": "O100", "place": "4.0 Å into the monoclinic HfO₂(010) from the electrode's outer plane at interface 1", "bonds_angstrom": {"Hf84": 2.103, "Hf112": 2.12, "Hf110": 2.272, "Hf90": 2.304}, "bader_charge": -1.39, "O 1s shift, eV": {"r²SCAN": 0.19, "LAK": 0.17, "PBEsol": 0.2}, "parts_of_PBEsol's_shift_eV": {"initial_state": 0.25, "final_state": -0.05}, "O 1s binding energy from the Fermi level, eV": {"r²SCAN": 531.31, "LAK": 531.23, "PBEsol": 531.42}, "its_gain_of_electrons_with_the_hole_in_r²SCAN": 0.0}], "with_the_defect": [{"place": "1.8 Å into the monoclinic HfO₂(010) from the electrode's outer plane at interface 1", "new_bonds_angstrom": {"Mo65–H244": 1.79, "Hf84–H244": 2.08, "Hf90–H244": 2.01}, "atoms_with_a_hole": [{"atom": "Mo65", "which": "bonded to the added H", "place": "in the electrode's outer plane at interface 1", "bonds_angstrom": {"H244": 1.785, "Mo62": 2.693, "Mo64": 2.699, "Mo69": 2.713, "Mo49": 2.736, "Mo66": 2.737, "Mo53": 2.747, "Mo50": 3.133, "Mo61": 3.151, "Mo70": 3.155, "Mo52": 3.155}, "bader_charge": 0.07, "Mo 3d shift, eV": {"r²SCAN": -0.18, "LAK": -0.16, "PBEsol": -0.18}, "parts_of_PBEsol's_shift_eV": {"initial_state": -0.13, "final_state": -0.05}, "Mo 3d₅/₂ binding energy from the Fermi level, eV": {"r²SCAN": 227.96, "LAK": 228.02, "PBEsol": 228.0}, "change_eV": {"r²SCAN": 0.14, "LAK": 0.15, "PBEsol": 0.12}, "parts_of_PBEsol's_change_eV": {"initial_state": 0.1, "final_state": 0.02}}, {"atom": "Mo62", "which": "3.1 Å from the defect's centre", "place": "in the electrode's outer plane at interface 1", "bonds_angstrom": {"O83": 2.23, "Mo50": 2.645, "Mo63": 2.669, "Mo65": 2.693, "Mo61": 2.73, "Mo47": 2.808, "Mo74": 2.967, "Mo59": 3.128, "Mo49": 3.159, "Mo66": 3.243, "Mo73": 3.263}, "bader_charge": 0.04, "Mo 3d shift, eV": {"r²SCAN": -0.09, "LAK": -0.11, "PBEsol": -0.08}, "parts_of_PBEsol's_shift_eV": {"initial_state": 0.06, "final_state": -0.14}, "Mo 3d₅/₂ binding energy from the Fermi level, eV": {"r²SCAN": 228.04, "LAK": 228.07, "PBEsol": 228.11}, "change_eV": {"r²SCAN": -0.22, "LAK": -0.21, "PBEsol": -0.22}, "parts_of_PBEsol's_change_eV": {"initial_state": -0.29, "final_state": 0.07}}, {"atom": "Hf91", "which": "3.9 Å from the defect's centre", "place": "2.8 Å into the monoclinic HfO₂(010) from the electrode's outer plane at interface 1", "bonds_angstrom": {"O78": 2.077, "O107": 2.083, "O97": 2.12, "O83": 2.13, "O95": 2.155, "O101": 2.384}, "bader_charge": 2.51, "Hf 4f binding energy from the Fermi level, less that of gaseous HfF₄ from the vacuum, eV": {"r²SCAN": -8.99, "LAK": -8.87, "PBEsol": -8.92}, "its_gain_of_electrons_with_the_hole_in_r²SCAN": 0.47, "change_eV": {"r²SCAN": -0.45, "LAK": -0.49, "PBEsol": -0.36}, "parts_of_PBEsol's_change_eV": {"initial_state": -0.15, "final_state": -0.21}}, {"atom": "O100", "which": "2.4 Å from the defect's centre", "place": "4.1 Å into the monoclinic HfO₂(010) from the electrode's outer plane at interface 1", "bonds_angstrom": {"Hf112": 2.098, "Hf84": 2.157, "Hf110": 2.226, "Hf90": 2.333}, "bader_charge": -1.37, "O 1s shift, eV": {"r²SCAN": 0.06, "LAK": 0.04, "PBEsol": 0.08}, "parts_of_PBEsol's_shift_eV": {"initial_state": 0.13, "final_state": -0.05}, "O 1s binding energy from the Fermi level, eV": {"r²SCAN": 531.18, "LAK": 531.1, "PBEsol": 531.3}, "its_gain_of_electrons_with_the_hole_in_r²SCAN": 0.0, "change_eV": {"r²SCAN": -0.13, "LAK": -0.13, "PBEsol": -0.12}, "parts_of_PBEsol's_change_eV": {"initial_state": -0.11, "final_state": -0.01}}], "near_atoms_angstrom": {"H244": [0.0, 0.0, 0.0], "Mo65": [-0.24, 0.15, -1.76], "Hf90": [-1.52, 0.78, 1.05], "Hf84": [1.03, -1.64, 0.75], "O100": [-0.18, -0.69, 2.27], "O94": [0.22, 1.73, 1.75], "O80": [-0.65, -2.68, 0.25], "Mo62": [2.36, 0.86, -1.74], "Mo64": [-0.44, -2.54, -1.79], "O97": [2.45, -0.64, 2.03], "O83": [2.45, 2.13, 0.09], "Mo61": [2.19, -1.86, -1.87], "Mo69": [-2.84, -0.62, -1.84], "Mo66": [-0.18, 2.88, -1.93], "Hf86": [0.78, 3.32, 0.7], "O96": [-2.82, -0.62, 2.06], "Hf110": [1.24, 0.7, 3.27], "Hf91": [3.74, 0.71, 1.02]}, "PBEsol's initial-state changes of the near atoms' lines, with no hole, eV": {"Mo65 3d": 0.1, "Hf90 4f": -0.08, "Hf84 4f": -0.12, "O100 1s": -0.11, "O94 1s": -0.09, "O80 1s": 0.02, "Mo62 3d": -0.29, "Mo64 3d": -0.12, "O97 1s": 0.12, "O83 1s": -0.01, "Mo61 3d": -0.2, "Mo69 3d": -0.02, "Mo66 3d": -0.05, "Hf86 4f": -0.07, "O96 1s": 0.0, "Hf110 4f": 0.04}}], "agreement_of_the_functionals_on_the_changes": {"margin": 0.1, "all methods": {"on_each_atom's_sign": {"agree": 4, "disagree": 0}, "on_each_pair's_order": {"agree": 5, "disagree": 0, "too_close_to_tell": 1}}, "LAK against r²SCAN": {"on_each_atom's_sign": {"agree": 4, "disagree": 0}, "on_each_pair's_order": {"agree": 5, "disagree": 0, "too_close_to_tell": 1}, "mean_difference": -0.005, "mean_absolute_difference_as_percent_of_the_mean_size": 6.4, "mean_absolute_difference_in_changes_between_atoms_as_percent_of_their_mean_size": 8.6}, "PBEsol against r²SCAN": {"on_each_atom's_sign": {"agree": 4, "disagree": 0}, "on_each_pair's_order": {"agree": 5, "disagree": 0, "too_close_to_tell": 1}, "mean_difference": 0.02, "mean_absolute_difference_as_percent_of_the_mean_size": 12.8, "mean_absolute_difference_in_changes_between_atoms_as_percent_of_their_mean_size": 18.3}}, "median minutes for one hole on 32 CPUs, with each functional starting from the last one's orbitals": {"PBEsol": 14.3, "r²SCAN": 8.3, "LAK": 12.6}, "run_times": ["single points of the ground state in VASP, in PBEsol, then r²SCAN, then LAK, 2 runs (243 atoms): 3,833 to 4,722 s each on 32 vCPUs (AMD EPYC).", "single points with a core hole in VASP, in PBEsol, then r²SCAN, then LAK, 13 runs (243 atoms): 1,464 to 3,997 s each on 32 vCPUs (AMD EPYC, Intel Xeon)."]}